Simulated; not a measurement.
{"formula": "GeSi15", "space_group": "P1", "property": "orbital make-up of the electronic states", "method": {"name": "r²SCAN, with Löwdin's projections of the states", "program": "our DFT code", "known_error": "In our tests on 61 crystals, our DFT code and VASP agreed within 0.05 eV on a centre and 1 point on a share nine times in ten, but another choice of orbitals often changes a share by 10 to 60% of itself, and typically moves a centre by 0.1 eV, or by 0.3 for an early metal's d and 0.7 for a metal's p."}, "notes": ["Our DFT code projects the states on free atoms' orbitals, made orthogonal by Löwdin's method, and our own script averages over energy, so counts and shares are approximate.", "A shell's centre is the mean energy of the middle 80% of its filled states, over all its element's atoms, and its marks are the means around their 10% and 90% points. Its count includes its share of the bonds, so a formally empty shell has one too.", "Energies are from the valence-band top, and states are counted down to −17 eV. A shell may have gaps between its marks, so its centre is a mean and needn't be a level. Weight in a distant band can pull a mark far out, and the centre too.", "The shares of the highest filled and the lowest empty state are means over any states that are degenerate with them. Those within 0.3 eV can differ, since a flatter band nearby can outweigh that state."], "caution": "Some of these results are doubtful; see the notes after them.", "values": {"filled_shells": {"Ge 4s": {"electrons_per_atom": 1.3, "centre_eV": -9.29, "lower_mark_eV": -11.7, "upper_mark_eV": -5.0}, "Ge 4p": {"electrons_per_atom": 2.8, "centre_eV": -3.52, "lower_mark_eV": -8.5, "upper_mark_eV": -1.2}, "Si 3p": {"electrons_per_atom": 2.8, "centre_eV": -3.68, "lower_mark_eV": -8.6, "upper_mark_eV": -1.3}}, "shares_within_0.3_eV_of_the_valence_band_top_percent": {"Si 3p": 89, "Ge 4p": 7, "the rest": 4}, "shares_within_0.3_eV_of_the_conduction_band_bottom_percent": {"Si 3p": 53, "Ge 4s": 3, "Ge 4p": 3, "the rest": 42}, "shares_of_the_highest_filled_state_percent": {"Si 3p": 89, "Ge 4p": 7, "the rest": 4}, "shares_of_the_lowest_empty_state_percent": {"Si 3p": 54, "Ge 4s": 3, "Ge 4p": 2, "the rest": 41}}, "structure": {"cell": {"a": 7.718, "b": 8.628, "c": 11.573, "alpha": 107.35, "beta": 90, "gamma": 116.57}, "sites": [["Ge", "1a", 0, 0, 0], ["Ge", "1a", 0.1883, 0.8741, 0.2509], ["Si", "1a", 0.0295, 0.5575, 0.1235], ["Si", "1a", 0.0632, 0.6244, 0.7505], ["Si", "1a", 0.0952, 0.1892, 0.8727], ["Si", "1a", 0.125, 0.2498, 0.5003], ["Si", "1a", 0.1564, 0.8118, 0.6255], ["Si", "1a", 0.2192, 0.4371, 0.3753], ["Si", "1a", 0.2507, 0.4994, 0.9998], ["Si", "1a", 0.2864, 0.0656, 0.1255], ["Si", "1a", 0.3133, 0.1243, 0.7494], ["Si", "1a", 0.3443, 0.6876, 0.8758], ["Si", "1a", 0.3757, 0.749, 0.5016], ["Si", "1a", 0.4065, 0.3117, 0.6246], ["Si", "1a", 0.4391, 0.3762, 0.2508], ["Si", "1a", 0.4725, 0.9376, 0.3781], ["Si", "1a", 0.5012, 0.0001, 0.0001], ["Si", "1a", 0.5316, 0.5623, 0.1253], ["Si", "1a", 0.5619, 0.6235, 0.7506], ["Si", "1a", 0.5939, 0.1865, 0.8748], ["Si", "1a", 0.6264, 0.2507, 0.5004], ["Si", "1a", 0.6566, 0.8118, 0.6265], ["Si", "1a", 0.6871, 0.8742, 0.251], ["Si", "1a", 0.7196, 0.4383, 0.3757], ["Si", "1a", 0.7492, 0.4979, 1], ["Si", "1a", 0.7789, 0.0629, 0.1275], ["Si", "1a", 0.8126, 0.1252, 0.7495], ["Si", "1a", 0.8421, 0.6828, 0.874], ["Si", "1a", 0.8749, 0.7499, 0.5014], ["Si", "1a", 0.9071, 0.313, 0.6251], ["Si", "1a", 0.9375, 0.3747, 0.251], ["Si", "1a", 0.9664, 0.9376, 0.377]], "relaxed_in": "r²SCAN", "starting_structure": "a calculated one from the Open Quantum Materials Database"}, "ground_state": {"method": "r²SCAN", "program": "our DFT code", "energy_above_hull_meV_per_atom": 2, "magnetic_order": "none"}, "notes_on_the_results": {"notes": ["The rest of the states lies in shells that aren't named, such as most elements' outer s, or in no orbital, as between the atoms. At the conduction-band bottom it is so large that the named shells are a poor description.", "The remaining notes are on the crystal's structure and ground state.", "At its size, the gap in r²SCAN is typically 20 to 40% too narrow, by our tests, and can be under half the real one."]}, "run_times": {"this_property": ["Our DFT code, r²SCAN single point with density of states (32 atoms, 60 k-points, 320-point k-mesh for the density of states): 9.3 min on 16 vCPUs (Intel Xeon)."]}}